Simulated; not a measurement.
{"formula": "SbAs", "space_group": "C2/m", "property": "orbital make-up of the electronic states", "method": {"name": "r²SCAN+rVV10, with Löwdin's projections of the states", "program": "our DFT code", "known_error": "In our tests on 61 crystals, our DFT code and VASP agreed within 0.05 eV on a centre and 1 point on a share nine times in ten, but another choice of orbitals often changes a share by 10 to 60% of itself, and typically moves a centre by 0.1 eV, or by 0.3 for an early metal's d and 0.7 for a metal's p."}, "notes": ["Our DFT code projects the states on free atoms' orbitals, made orthogonal by Löwdin's method, and our own script averages over energy, so counts and shares are approximate.", "A shell's centre is the mean energy of the middle 80% of its filled states, over all its element's atoms, and its marks are the means around their 10% and 90% points. Its count includes its share of the bonds, so a formally empty shell has one too.", "Energies are from the Fermi level, and states are counted down to −17 eV. A shell may have gaps between its marks, so its centre is a mean and needn't be a level. Weight in a distant band can pull a mark far out, and the centre too.", "Densities of states are of both spins, and are converged to about 5%, except beside narrow peaks and in dips. Those at the Fermi level are averaged over about 0.1 eV, so beside a steep edge they take in its tail.", "The rest of the states lies in shells that aren't named, such as most elements' outer s, or in no orbital, as between the atoms.", "These states are calculated without spin–orbit coupling, which would split Sb 5p."], "caution": "The crystal's structure or ground state is in some doubt; see the notes after the results.", "structure": {"cell": {"a": 11.753, "b": 3.977, "c": 4.683, "beta": 91.81}, "sites": [["Sb", "4i", 0.1198, 0, 0.0861], ["As", "4i", 0.3969, 0, 0.5321]], "relaxed_in": "r²SCAN+rVV10", "starting_structure": "a calculated one from the Alexandria database"}, "values": {"filled_shells": {"Sb 5s": {"electrons_per_atom": 1.8, "centre_eV": -9.13, "lower_mark_eV": -12.4, "upper_mark_eV": -3.7}, "Sb 5p": {"electrons_per_atom": 3.0, "centre_eV": -3.34, "lower_mark_eV": -8.7, "upper_mark_eV": -1.1}, "As 4s": {"electrons_per_atom": 1.8, "centre_eV": -11.0, "lower_mark_eV": -13.6, "upper_mark_eV": -4.9}, "As 4p": {"electrons_per_atom": 3.3, "centre_eV": -3.57, "lower_mark_eV": -8.6, "upper_mark_eV": -1.3}}, "states_at_the_fermi_level_per_eV_per_atom": 0.045, "mean_states_per_eV_per_atom_in_ranges_from_the_fermi_level": {"−1.5 to 0 eV": 0.34, "−0.3 to 0 eV": 0.066, "0 to 0.3 eV": 0.043, "0 to 1.5 eV": 0.34}, "shares_at_the_fermi_level_percent": {"Sb 5p": 48, "As 4p": 33, "Sb 5s": 9, "As 4s": 6, "the rest": 3}, "states_at_the_fermi_level_per_eV_per_atom_of_its_element": {"Sb 5s": 0.008, "Sb 5p": 0.044, "As 4s": 0.005, "As 4p": 0.03}}, "ground_state": {"method": "r²SCAN+rVV10", "program": "our DFT code", "energy_above_hull_meV_per_atom": 28, "magnetic_order": "none"}, "notes_on_the_results": {"notes": ["Within 1.5 eV of the Fermi level the density of states, per eV and atom and averaged over about 0.1 eV, is highest (0.69) at the lower end of that range. Within 1.5 eV of the Fermi level it is lowest (0.035) at +0.05 eV.", "The remaining notes are on the crystal's structure and ground state.", "The crystal lies 28 meV per atom above another structure of this formula, one from the Materials Project in space group R3m."]}, "run_times": {"this_property": ["Our DFT code, r²SCAN+rVV10 single point with density of states (4 atoms, 800 k-points, 4,046-point k-mesh for the density of states): 13 s on 16 vCPUs (AMD EPYC)."]}}